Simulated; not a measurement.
{"formula": "KNiNp2S4", "space_group": "Cmcm", "property": "relaxed structure and formation energy", "method": {"name": "r²SCAN", "program": "dft", "known_error": "On compounds of Pa to Cm in our tests, with or without rVV10, it missed over 50 measured formation enthalpies by 0.07 to 0.08 eV per atom and 147 volumes by 2.2% on average."}, "notes": ["A learned potential took the relaxation's first steps, and DFT finished it. No distortion of lower symmetry was looked for, except any that an order of spins or orbitals brings, so the crystal may be unstable against one.", "The values with spin–orbit coupling rest on a further run, with no atom moved and the spins started along c. All the others leave it out. With Pa to Cm we haven't tested the coupling's effect on the formation energy against measurement, and it can differ much between functionals and between programs.", "The hull is built from a list of measured and predicted phases of these elements, in the same method. Most of those were relaxed by a learned potential and then loosely by DFT, which in a few left the potential's cell as it was.", "In our tests the cohesive energies of 22 transition metals missed by 0.4 eV per atom on average, and a compound carries its elements' errors in proportion.", "In our tests the cohesive energies of Th to Cm missed by up to 1 eV per atom.", "The states at the Fermi level are averaged over about 0.1 eV.", "A label such as S1 counts that element's sites, in the structure's order.", "The formation energy is relative to bcc K, ferromagnetic fcc Ni, α-Np and orthorhombic S₈.", "Our list of phases has no other structure of this formula, so none was compared.", "A partly filled 5f shell has several states in r²SCAN, and a calculation can end in one that is up to 0.1 eV per atom above the lowest, with another gap and another ranking of the magnetic orders. In our tests, r²SCAN's volumes for metals with moments on uranium, plutonium or americium ran from 6% too small to 15% too large.", "The moments on neptunium are the spins alone, without the orbital moment, which opposes the spin and is usually as large or larger. The real moments on neptunium, and their order, may be quite different, and in many such metals they vanish.", "Neptunium has no stable isotope, so this crystal is radioactive.", "DFT can miss strong correlation in the 5f bands of neptunium, so the real states at the Fermi level may be quite different.", "Without a U, r²SCAN can turn an insulating sulfide or selenide with moments into a metal, as r²SCAN did GaV₄S₈ in our tests, though most such metals had no gap in HSE06 either.", "r²SCAN can give a metal moments that are too large, or that the real one lacks, and can choose the wrong order."], "values": {"formation_energy_eV_per_atom": -1.728, "energy_above_hull_meV_per_atom": 13, "cohesive_energy_eV_per_atom": 4.98, "band_gap_eV": 0.0, "states_at_fermi_level_per_eV_per_atom": 0.39, "unenhanced_sommerfeld_coefficient_mJ_per_K2_per_mol_of_atoms": 0.92, "density_g_per_cm3": 6.27, "volume_Å3_per_atom": 23.19, "magnetic_order": "ferrimagnetic", "kind_of_order_is_decided_in_this_method": true, "net_moment_μB_per_formula_unit": 7.0, "formation_energy_with_spin_orbit_eV_per_atom": -1.69, "band_gap_with_spin_orbit_eV": 0.0, "states_at_fermi_level_with_spin_orbit_per_eV_per_atom": 0.41, "dimensions_of_bonding": 3, "is_polar": false, "nearest_neighbours_Å": {"Ni–S": 2.27, "Np–S": 2.7, "K–S": 3.17}, "neighbours": {"K": "8 S (2 at 3.17, 4 at 3.27 and 2 at 3.68 Å) and 3 Ni (1 at 3.69 and 2 at 3.79 Å)", "Ni": "4 S (2 at 2.27 and 2 at 2.31 Å) [NiS₄ tetrahedron, angles 106 to 117°]", "Np": "6 S at 2.70 to 2.84 Å [NpS₆ octahedron, angles 85 to 95°]", "S1": "4 Np at 2.84 Å and 2 K at 3.68 Å", "S2": "2 Ni at 2.31 Å (117° apart), 2 Np at 2.70 Å and 2 K at 3.17 Å", "S3": "1 Ni at 2.27 Å, 3 Np (2 at 2.76 and 1 at 2.78 Å) and 2 K at 3.27 Å"}, "shortest_distances_of_other_pairs_Å": {"Ni–Np": 3.27, "K–K": 3.95, "Ni–Ni": 3.95, "Np–Np": 3.95}, "lowest_mixture_of_other_formulas": [{"formula": "KNpS2", "space_group": "R-3m", "share_of_atoms": 0.5, "formation_energy_eV_per_atom": -1.984, "structure_is_from": "Alexandria"}, {"formula": "Np2S3", "space_group": "Pnma", "share_of_atoms": 0.312, "formation_energy_eV_per_atom": -2.181, "structure_is_from": "the Materials Project"}, {"formula": "Ni3S2", "space_group": "R32", "share_of_atoms": 0.156, "formation_energy_eV_per_atom": -0.432, "structure_is_from": "the Materials Project"}, {"formula": "Ni", "share_of_atoms": 0.031}], "energy_above_that_mixture_meV_per_atom": 13}, "structure": {"cell": {"a": 3.946, "b": 13.842, "c": 13.59}, "sites": [["K", "4c", 0, 0.1017, 0.25], ["Ni", "4c", 0, 0.8354, 0.25], ["Np", "8f", 0, 0.3646, 0.0602], ["S", "4a", 0, 0, 0], ["S", "4c", 0, 0.4221, 0.25], ["S", "8f", 0, 0.2636, 0.6163]], "relaxed_in": "r²SCAN", "before_relaxation": {"source": "a calculated one from the Alexandria database", "left_out_as_compressed": true, "compared_with": "the relaxed cell, which is over 3% larger"}}, "notes_on_the_results": {"notes": ["Through its 4 S, Ni shares edges with 4 Np, and corners with 2 Ni (Ni–S–Ni 117°) and 2 Np. Through its 6 S, Np shares edges with 2 Ni and 5 Np, and corners with 1 Ni and 3 Np (Np–S–Np 146 to 180°). That count leaves out K."]}, "run_times": {"relaxation_and_ground_state": ["The learned potential PET-OMat, first guess at the structure, which DFT may not use (16 atoms): 9 s on 4 vCPUs (Intel Xeon).", "r²SCAN single point (16 atoms, 24 k-points, spin-polarised): 5.3 min on 4 vCPUs (Intel Xeon).", "r²SCAN single point, 23 runs (spin-polarised): from 61 s (16 atoms, 180 k-points, light settings) to 24 min (32 atoms, 90 k-points, light settings) on 16 vCPUs, summing to 2.4 h.", "r²SCAN relaxation, with its SCF unconverged (16 atoms, 180 k-points, spin-polarised): 3.3 min on 16 vCPUs (Intel Xeon).", "r²SCAN relaxation, 2 runs (16 atoms, spin-polarised): 2.2 min (96 k-points, 5 steps) and 55 min (180 k-points, 9 steps) on 16 vCPUs.", "r²SCAN single point with band energies, 2 runs (16 atoms, 240 k-points, spin-polarised): 86 s (bands at 8 k-points) and 5.4 min (bands at 124 k-points) on 16 vCPUs.", "r²SCAN single point with density of states (16 atoms, 96 k-points, 768-point k-mesh for the density of states, spin-polarised): 2.3 min on 16 vCPUs (Intel Xeon).", "r²SCAN+SOC single point with density of states (16 atoms, 96 k-points, 768-point k-mesh for the density of states): 31 min on 16 vCPUs (Intel Xeon).", "Together these used 67 vCPU-hours."]}}